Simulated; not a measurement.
{"material": "amorphous SiO₂/largely crystalline HfO₂ with an oxide layer of 75% Gd and 25% Ba", "family": "dipole layers between amorphous silica and largely crystalline hafnia", "design": {"dopant": "Ba", "codopant": "Gd", "share": 75}, "added_cations_1e14_per_cm2": {"Ba": 1.81, "Gd": 5.44}, "method": "Learned potentials made this structure. NEP89 quenched the two films, and PET-MAD relaxed them, and then, with every mass set to 25 u, melted the middle of the stack at 5000 K, held it at 3200 K for 4.5 ps, cooled it to 1400 K in 9 ps and then to 100 K, and relaxed it. r²SCAN in VASP at 420 eV (PAW, Γ point, dipole correction) then relaxed it for up to 12 steps, towards 0.12 eV/Å. Atoms tagged 0 stayed where the potentials put them, and those tagged 2 moved as one body. A threshold shift is the vacuum step of a blank, which is the same stack with a layer of HfO₂, less this stack's. The learned potential is poor for open 4f shells, so it melted Y in place of Gd, and only the DFT relaxation tells the two apart. There Gd is trivalent, with its 4f electrons held in the core, so their levels are left out of the gap. Our DFT code has no PAW file of Eu, Gd or Yb with 4f in the core, so VASP calculated these cells. The undoped ones are our DFT code's.", "check_against_measurements": "This method missed its check: for six elements, differences between mean shifts were 0.32 V off, where 0.25 was allowed and predicting no change gives 0.44. That supports a large change's direction, and not its size. The other quantities are unchecked. No measured shift was compared for Ba. Measured with Gd alone, in other stacks: about −0.35 V from a cap of unknown dose, though +0.11 V without the gate's silicon overlayer (Caraveo-Frescas et al., Applied Physics Letters, 2012).", "limits": "There is no silicon channel, gate metal or fixed charge, and the layer was put at the interface by hand. The potentials have no explicit long-range electrostatics. PET-MAD's energies favour large dipoles more than r²SCAN's do, so it probably exaggerates differences between layers. The slab's free faces can set its gap. The melt's height is fixed by an assumed volume for each oxide, which the added thickness mostly repeats.", "note": "This is one small glass. Its step scatters from glass to glass by 0.6 to 1.2 V, depending on the layer, so only the mean of many is a prediction. A state's shares are of its weight inside VASP's PAW spheres, and another division would give other shares.", "zero_of_the_shifts": "The blank only adds HfO₂ to HfO₂, which should shift nothing, yet its vacuum step lies 0.26 ± 0.05 V from that of the stack with no layer, for an unknown cause. So the zero of these shifts is unsure by about that much, and those from the blank were mostly more negative than the measured ones.", "threshold_shift_of_all_cells_V": {"mean": -0.857, "standard_error": 0.074, "cells": 128, "mean_from_the_stack_with_no_layer": -0.592}, "r2SCAN": {"vacuum_step_hafnia_less_silica_eV": -1.188, "slab_gap_eV": 4.266, "highest_filled_state_shares": {"Si": 0.0, "O": 0.89, "Hf": 0.03, "Gd": 0.07, "Ba": 0.0}, "lowest_empty_state_shares": {"Si": 0.0, "O": 0.15, "Hf": 0.85, "Gd": 0.0, "Ba": 0.0}, "threshold_shift_V": -0.664, "largest_force_left_eV_per_angstrom": 0.126, "dopants": {"Ba": {"effective_coordination_number": 6.31, "oxygen_bond_angstrom": 2.776, "share_of_its_oxygens_on_Si": 0.38, "share_of_its_oxygens_on_Hf": 0.69}, "Gd": {"effective_coordination_number": 5.32, "oxygen_bond_angstrom": 2.286, "share_of_its_oxygens_on_Si": 0.46, "share_of_its_oxygens_on_Hf": 0.54}}, "Si_O_Si_bridges": 42, "oxygens_on_one_Si": 12, "O_O_bonds": 0}, "structure_from_the_learned_potentials": {"cell_angstrom": [10.5, 10.5, 29.0], "elements": "Si Si Si O O O O O Si O O O O O O O O O Si O Si O O O Si O O O O O Si O Si O O Si Si O Si Si Si O O O Si O O O Si O O Si O Si Si O O O O O O O O Si O O O Si Si O Si Si Hf O O Hf Hf O Hf O O O O O O Hf O Hf O Hf Hf O O Hf Hf O O O O Hf O O Hf O O O O Hf Hf Hf O Hf O O O O O Hf O O O O O Hf O Hf Hf O Hf O O O Hf O Hf O O O O O Hf O O O Gd Gd O O Gd O O O O O O O Ba O Gd Gd O Gd Ba", "tags": "1010001100100101101101001010101101011000111101100110110100011001010110001221222122211212222212121222111211211122111121211121212211112222212111211111111111111111111", "positions_angstrom": [[2.4, 6.871, 13.905], [5.356, 6.507, 5.743], [5.44, 1.848, 9.086], [4.18, 5.397, 5.582], [1.628, 4.806, 5.51], [1.114, 8.47, 7.677], [3.11, 9.075, 10.729], [3.533, 1.231, 11.423], [8.049, 5.33, 5.954], [6.78, 2.412, 8.407], [10.43, 1.473, 12.969], [6.089, 2.103, 5.89], [2.906, 4.525, 7.806], [1.44, 9.898, 12.584], [0.042, 10.028, 5.878], [8.57, 2.902, 11.59], [2.897, 5.809, 15.06], [6.75, 5.894, 5.149], [3.046, 5.587, 9.088], [2.542, 3.656, 11.666], [1.043, 8.726, 6.084], [5.606, 8.107, 9.592], [2.514, 9.02, 5.525], [9.442, 9.755, 8.211], [0.909, 1.791, 9.252], [4.476, 9.098, 7.429], [1.005, 7.478, 14.542], [7.927, 3.803, 6.463], [0.258, 9.995, 14.858], [8.487, 1.21, 6.66], [9.526, 3.869, 10.663], [1.121, 0.555, 10.236], [0.017, 8.71, 8.834], [1.594, 5.478, 9.884], [3.513, 2.834, 5.869], [0.991, 0.469, 13.72], [8.867, 1.516, 12.468], [0.571, 7.324, 5.424], [4.574, 1.642, 6.242], [4.758, 7.742, 8.263], [1.696, 9.723, 10.996], [10.306, 2.803, 9.775], [6.972, 9.224, 16.228], [4.718, 2.993, 9.981], [0.358, 5.767, 5.863], [2.346, 2.499, 9.315], [0.56, 8.739, 10.337], [5.62, 6.753, 7.325], [9.351, 6.058, 8.389], [2.039, 6.093, 12.511], [8.957, 4.969, 9.583], [4.083, 9.208, 5.848], [4.07, 5.612, 10.332], [1.588, 4.978, 11.429], [9.804, 0.37, 7.082], [9.46, 7.477, 9.117], [4.896, 7.964, 5.123], [0.142, 5.61, 7.484], [4.504, 1.344, 7.847], [8.28, 0.128, 11.881], [5.818, 0.714, 10.229], [0.369, 1.413, 7.786], [4.37, 0.25, 5.424], [3.268, 2.642, 10.632], [9.456, 5.36, 5.128], [0.028, 4.615, 11.72], [3.315, 7.041, 8.429], [10.203, 8.455, 14.981], [5.039, 0.633, 11.719], [8.207, 6.273, 7.275], [3.06, 4.377, 6.182], [7.349, 2.369, 6.871], [4.577, 5.188, 15.993], [9.798, 5.182, 23.82], [6.301, 7.989, 23.876], [8.244, 10.151, 19.764], [1.051, 9.14, 23.445], [9.8, 10.432, 23.822], [8.048, 3.889, 23.449], [6.472, 1.698, 15.973], [1.05, 7.67, 22.054], [1.048, 5.145, 21.862], [2.798, 5.182, 23.816], [5.164, 8.957, 18.16], [8.142, 0.789, 18.102], [2.8, 1.306, 22.346], [3.029, 4.032, 19.603], [8.052, 9.139, 23.449], [6.296, 2.739, 23.877], [6.299, 1.303, 22.351], [1.049, 3.89, 23.444], [8.047, 2.418, 22.063], [6.265, 6.482, 20.263], [2.8, 6.556, 22.346], [7.757, 5.006, 19.72], [4.558, 10.395, 21.864], [10.104, 8.978, 19.615], [2.8, 7.992, 23.872], [4.555, 5.146, 21.864], [4.55, 3.89, 23.446], [3.596, 3.465, 16.478], [7.815, 8.516, 18.706], [1.118, 10.298, 19.754], [8.05, 7.669, 22.06], [8.024, 6.115, 17.968], [9.128, 2.964, 16.55], [8.049, 5.142, 21.866], [9.652, 7.403, 18.432], [6.452, 7.57, 17.458], [6.217, 0.262, 17.323], [4.552, 7.67, 22.058], [9.797, 1.304, 22.349], [0.98, 0.934, 18.1], [0.823, 3.617, 18.31], [2.625, 9.169, 19.161], [6.303, 0.26, 19.943], [8.049, 10.393, 21.866], [7.711, 3.16, 15.176], [6.299, 5.18, 23.823], [9.814, 1.015, 20.2], [4.824, 6.088, 17.802], [0.874, 6.349, 18.086], [1.048, 10.395, 21.862], [9.744, 2.216, 18.314], [9.803, 7.991, 23.872], [4.325, 10.153, 19.696], [4.553, 9.14, 23.447], [1.047, 2.419, 22.055], [1.248, 5.198, 19.662], [4.386, 0.906, 18.093], [8.949, 3.491, 19.524], [9.778, 6.18, 20.162], [6.301, 6.553, 22.35], [4.55, 2.42, 22.057], [9.799, 6.554, 22.348], [6.3, 10.43, 23.825], [2.801, 10.432, 23.815], [8.612, 4.801, 14.497], [2.798, 2.742, 23.87], [6.068, 4.008, 19.434], [4.593, 5.331, 19.729], [2.81, 1.054, 20.241], [9.8, 2.741, 23.874], [9.998, 8.084, 16.539], [2.754, 2.418, 18.29], [4.275, 1.984, 14.869], [6.716, 7.325, 12.112], [4.793, 10.467, 15.471], [7.474, 6.528, 13.969], [2.798, 6.413, 20.262], [3.591, 7.86, 13.609], [8.872, 8.183, 14.125], [5.514, 9.633, 12.161], [5.81, 4.048, 14.905], [6.036, 6.704, 15.618], [8.067, 1.672, 13.894], [2.815, 9.221, 16.43], [2.198, 1.216, 14.477], [6.648, 10.288, 14.217], [4.395, 7.516, 11.506], [5.481, 1.462, 13.043], [7.249, 8.938, 10.814], [0.406, 4.864, 15.939]]}, "structure_after_r2SCAN": {"cell_angstrom": [10.5, 10.5, 29.0], "elements": "Si Si Si O O O O O Si O O O O O O O O O Si O Si O O O Si O O O O O Si O Si O O Si Si O Si Si Si O O O Si O O O Si O O Si O Si Si O O O O O O O O Si O O O Si Si O Si Si Hf O O Hf Hf O Hf O O O O O O Hf O Hf O Hf Hf O O Hf Hf O O O O Hf O O Hf O O O O Hf Hf Hf O Hf O O O O O Hf O O O O O Hf O Hf Hf O Hf O O O Hf O Hf O O O O O Hf O O O Gd Gd O O Gd O O O O O O O Ba O Gd Gd O Gd Ba", "tags": "1010001100100101101101001010101101011000111101100110110100011001010110001221222122211212222212121222111211211122111121211121212211112222212111211111111111111111111", "positions_angstrom": [[2.108, 7.021, 13.752], [5.356, 6.507, 5.743], [5.434, 1.852, 9.08], [4.18, 5.397, 5.582], [1.628, 4.806, 5.51], [1.114, 8.47, 7.677], [3.106, 9.183, 10.672], [3.489, 1.263, 11.434], [8.049, 5.33, 5.954], [6.78, 2.412, 8.407], [10.351, 1.557, 12.837], [6.089, 2.103, 5.89], [2.906, 4.525, 7.806], [1.368, 9.964, 12.533], [0.042, 10.028, 5.878], [8.475, 2.964, 11.526], [2.556, 5.973, 14.931], [6.75, 5.894, 5.149], [3.02, 5.582, 9.065], [2.513, 3.691, 11.667], [1.043, 8.726, 6.084], [5.574, 8.111, 9.593], [2.514, 9.02, 5.525], [9.442, 9.755, 8.211], [0.887, 1.83, 9.244], [4.476, 9.098, 7.429], [0.604, 7.538, 14.183], [7.927, 3.803, 6.463], [0.002, 10.058, 14.699], [8.487, 1.21, 6.66], [9.484, 3.896, 10.644], [1.066, 0.574, 10.196], [0.017, 8.71, 8.834], [1.547, 5.464, 9.814], [3.513, 2.834, 5.869], [0.84, 0.526, 13.633], [8.771, 1.587, 12.399], [0.571, 7.324, 5.424], [4.574, 1.642, 6.242], [4.758, 7.742, 8.263], [1.672, 9.773, 10.961], [10.276, 2.835, 9.759], [6.742, 9.279, 16.158], [4.715, 2.992, 9.986], [0.358, 5.767, 5.863], [2.324, 2.535, 9.323], [0.565, 8.736, 10.335], [5.62, 6.753, 7.325], [9.351, 6.058, 8.389], [2.015, 6.204, 12.336], [8.925, 4.994, 9.571], [4.083, 9.208, 5.848], [4.021, 5.567, 10.316], [1.55, 4.998, 11.364], [9.804, 0.37, 7.082], [9.461, 7.48, 9.11], [4.896, 7.964, 5.123], [0.142, 5.61, 7.484], [4.504, 1.344, 7.847], [8.187, 0.201, 11.821], [5.766, 0.683, 10.185], [0.369, 1.413, 7.786], [4.37, 0.25, 5.424], [3.256, 2.675, 10.633], [9.456, 5.36, 5.128], [0.002, 4.629, 11.701], [3.315, 7.041, 8.429], [9.876, 8.546, 14.732], [5.003, 0.636, 11.673], [8.207, 6.273, 7.275], [3.06, 4.377, 6.182], [7.349, 2.369, 6.871], [4.263, 5.326, 15.787], [9.42, 5.289, 23.548], [5.923, 8.096, 23.604], [7.914, 10.246, 19.519], [0.673, 9.247, 23.173], [9.422, 10.539, 23.549], [7.67, 3.996, 23.177], [6.227, 1.848, 15.834], [0.672, 7.777, 21.782], [0.67, 5.252, 21.59], [2.42, 5.289, 23.544], [4.812, 9.058, 17.966], [7.852, 0.858, 17.866], [2.422, 1.413, 22.074], [2.655, 4.143, 19.351], [7.674, 9.246, 23.177], [5.918, 2.846, 23.604], [5.921, 1.41, 22.079], [0.671, 3.997, 23.172], [7.669, 2.525, 21.791], [5.884, 6.589, 19.992], [2.422, 6.663, 22.074], [7.39, 5.106, 19.474], [4.18, 10.502, 21.591], [9.774, 9.114, 19.268], [2.422, 8.099, 23.599], [4.177, 5.253, 21.592], [4.172, 3.996, 23.174], [3.341, 3.599, 16.23], [7.458, 8.564, 18.588], [0.77, 10.427, 19.483], [7.672, 7.776, 21.788], [7.661, 6.203, 17.725], [8.802, 3.119, 16.389], [7.671, 5.25, 21.594], [9.286, 7.491, 18.189], [6.088, 7.662, 17.34], [5.901, 0.362, 17.132], [4.174, 7.777, 21.786], [9.419, 1.41, 22.077], [0.601, 1.063, 17.856], [0.445, 3.737, 18.108], [2.277, 9.31, 18.896], [5.953, 0.374, 19.619], [7.671, 10.5, 21.594], [7.448, 3.265, 14.997], [5.921, 5.287, 23.551], [9.461, 1.122, 19.967], [4.451, 6.189, 17.59], [0.505, 6.453, 17.869], [0.67, 10.502, 21.59], [9.39, 2.328, 18.113], [9.425, 8.098, 23.6], [3.963, 10.282, 19.439], [4.175, 9.247, 23.175], [0.669, 2.526, 21.783], [0.881, 5.302, 19.425], [4.026, 0.987, 17.814], [8.578, 3.604, 19.311], [9.398, 6.309, 19.914], [5.923, 6.66, 22.078], [4.172, 2.527, 21.785], [9.421, 6.662, 22.076], [5.922, 10.537, 23.553], [2.423, 10.539, 23.543], [8.402, 4.872, 14.314], [2.42, 2.849, 23.598], [5.705, 4.122, 19.178], [4.217, 5.417, 19.485], [2.448, 1.171, 19.982], [9.422, 2.848, 23.602], [9.608, 8.058, 16.244], [2.395, 2.53, 17.986], [4.126, 2.066, 14.681], [6.516, 7.26, 12.022], [4.672, 10.54, 15.308], [7.192, 6.586, 13.932], [2.428, 6.516, 20.006], [3.284, 8.06, 13.562], [8.497, 8.44, 13.883], [5.464, 9.641, 12.15], [5.598, 4.244, 14.734], [5.654, 6.877, 15.474], [8.015, 1.748, 13.843], [2.636, 9.333, 16.174], [2.02, 1.228, 14.464], [6.671, 10.326, 14.119], [4.275, 7.524, 11.494], [5.492, 1.525, 12.934], [7.238, 8.893, 10.814], [0.11, 4.958, 15.739]]}, "run_times": ["melt and quench of 2 cells with the learned potential PET-MAD, 64 runs (163 atoms): 2,073 to 5,103 s each on 4 vCPUs (AMD EPYC, Intel Xeon).", "r²SCAN relaxation in VASP, 128 runs (163 atoms): 1,079 to 4,768 s each on 16 vCPUs (AMD EPYC, Intel Xeon).", "HSE06 single point in VASP, 4 runs (163 atoms): 1,829 to 2,457 s each on 16 vCPUs (AMD EPYC, Intel Xeon)."]}